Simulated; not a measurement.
{"formula": "BaHfZn4", "space_group": "P6/mmm", "property": "relaxed structure and formation energy", "method": {"name": "r²SCAN", "program": "dft", "known_error": "On alloys and other crystals with few anions or none in our tests, it missed measured formation enthalpies by 0.05 eV per atom and volumes by 1.5% on average. Its competing phases and elements may have used any of our builds. Put on one zero, their energies agreed within 0.13 meV per atom in nine of ten, but about one magnetic run in fifty ended in another state."}, "notes": ["The values with spin–orbit coupling rest on a further run, with no atom moved. All the others leave it out.", "The hull is built from a list of measured and predicted phases of these elements, in the same method. Most of those were relaxed by a learned potential and then loosely by DFT, which in a few left the potential's cell as it was.", "In our tests the cohesive energies of 22 transition metals missed by 0.4 eV per atom on average, and a compound carries its elements' errors in proportion.", "The states at the Fermi level are averaged over about 0.1 eV.", "The formation energy is relative to bcc Ba, hcp Hf and hcp Zn.", "Our list of phases has no other structure of this formula, so none was compared."], "structure": {"cell": {"a": 4.373, "c": 7.92}, "sites": [["Ba", "1a", 0, 0, 0], ["Hf", "1b", 0, 0, 0.5], ["Zn", "4h", "1/3", "2/3", 0.3254]], "relaxed_in": "r²SCAN", "before_relaxation": {"source": "a guess, made by putting other elements into a known structure and scaling its cell", "space_group": "P6/mmm", "cell": {"a": 4.404, "c": 7.455}, "sites": [["Ba", "1a", 0, 0, 0], ["Hf", "1b", 0, 0, 0.5], ["Zn", "4h", "1/3", "2/3", 0.291]]}}, "values": {"formation_energy_eV_per_atom": -0.261, "energy_above_hull_meV_per_atom": 0, "cohesive_energy_eV_per_atom": 2.64, "band_gap_eV": 0.0, "states_at_fermi_level_per_eV_per_atom": 0.55, "unenhanced_sommerfeld_coefficient_mJ_per_K2_per_mol_of_atoms": 1.3, "density_g_per_cm3": 7.31, "volume_Å3_per_atom": 21.86, "magnetic_order": "none", "formation_energy_with_spin_orbit_eV_per_atom": -0.261, "band_gap_with_spin_orbit_eV": 0.0, "states_at_fermi_level_with_spin_orbit_per_eV_per_atom": 0.56, "dimensions_of_bonding": 3, "is_polar": false, "nearest_neighbours_Å": {"Zn–Zn": 2.52, "Hf–Zn": 2.88, "Ba–Zn": 3.61}, "neighbours": {"Ba": "12 Zn at 3.61 Å, 2 Hf at 3.96 Å and 6 Ba at 4.37 Å", "Hf": "12 Zn at 2.88 Å and 2 Ba at 3.96 Å", "Zn": "4 Zn (3 at 2.52 and 1 at 2.76 Å), 3 Hf at 2.88 Å and 3 Ba at 3.61 Å"}, "lowest_mixture_of_other_formulas": [{"formula": "HfZn2", "space_group": "Fd-3m", "share_of_atoms": 0.5, "formation_energy_eV_per_atom": -0.288, "structure_is_from": "the Materials Project"}, {"formula": "Ba2Zn3", "space_group": "Immm", "share_of_atoms": 0.357, "formation_energy_eV_per_atom": -0.215, "structure_is_from": "Alexandria"}, {"formula": "BaZn5", "space_group": "Cmcm", "share_of_atoms": 0.143, "formation_energy_eV_per_atom": -0.26, "structure_is_from": "the Materials Project"}], "energy_above_that_mixture_meV_per_atom": -4}, "notes_on_the_results": {"notes": ["DFT reaches this structure both by itself and after a learned potential has taken the relaxation's first steps. No distortion of lower symmetry was looked for, except any that an order of spins or orbitals brings, so the crystal may be unstable against one.", "No lower state came from starting with parallel or opposed spins."]}, "run_times": {"relaxation_and_ground_state": ["The learned potential PET-MAD, first guess at the structure, which DFT may not use (6 atoms): 15 s on 4 vCPUs (AMD EPYC).", "r²SCAN single point, 10 runs: from 6 s (6 atoms, 320 k-points, light settings) to 20 s (12 atoms, 192 k-points, spin-polarised, light settings) on 4 vCPUs (AMD EPYC), summing to 1.7 min.", "r²SCAN single point, 2 runs (12 atoms, spin-polarised, light settings): 11 s (256 k-points) and 13 s (160 k-points) on 16 vCPUs (AMD EPYC).", "r²SCAN relaxation, 3 runs (6 atoms): from 12 s (405 k-points, 4 steps) to 19 s (144 k-points, spin-polarised, 6 steps) on 4 vCPUs (AMD EPYC), summing to 48 s.", "r²SCAN single point with band energies (6 atoms, 405 k-points, bands at 155 k-points): 11 s on 4 vCPUs (AMD EPYC).", "r²SCAN single point with density of states (6 atoms, 196 k-points, 1,568-point k-mesh for the density of states): 12 s on 4 vCPUs (AMD EPYC).", "r²SCAN+SOC single point with density of states (6 atoms, 196 k-points, 1,568-point k-mesh for the density of states): 15 s on 16 vCPUs (AMD EPYC).", "Together these used 23 vCPU-minutes."]}}